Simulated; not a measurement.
{"material": "Tm on H-terminated diamond(110)", "family": "contacts to diamond", "design": {"semiconductor": "diamond", "face": "(110)", "contact": "Tm", "termination": "H"}, "name": "Tm on H-terminated diamond(110)", "semiconductor": "diamond", "semiconductor_face": "(110)", "contact": "Tm", "contact_structure": "hcp", "contact_space_group": "P6_3/mmc", "spin": "none, so any magnetic order is left out", "terminating_element": "H", "segregated_element": null, "method": "Periodic cells of alternating semiconductor and contact, each with two interfaces and its own orientation of the contact, which takes the strain. The learned potential PET-MAD chose each cell's endings and arrangement. Our DFT code then relaxed all but the semiconductor's middle in r²SCAN (PAW, 480 eV). A barrier joins r²SCAN's Fermi level to the bulk's HSE06 band edges through the electrostatic potential in that middle, with spin–orbit coupling in the valence edge. It and the interface energy are means of the cell's two interfaces. The interface energy is against the bulk semiconductor and the strained contact, whose strain energy is the learned potential's, at the chemical potentials given, which are in the middle of any range that is left free, and against the pure element for any added atoms. That with no reservoir has each cell at the potentials that favour it least, of those that the two crystals allow. A relaxation has settled once its forces are under 0.12 eV/Å and the next step promises under 0.03 eV, or once they are under 0.35 eV/Å and two steps have gained under 0.03 eV.", "check_against_measurements": {"summary": "This method failed its comparison with measurements on such contacts. Against published hole barriers of 38 contacts on bare or terminated diamond, it was 0.62 eV off (root mean square), and 0.31 eV too high on average. The difference between two contacts or terminations was 0.66 eV off, which ties with the 0.67 eV of predicting none. Compounds and interface energies are unchecked. That comparison came before terminated faces were made to keep their order, and a rerun of most of those cases was no better. The calculated gap is 5.30 eV, against a measured 5.47 (as quoted by Baumann and Nemanich, Journal of Applied Physics 83, 2072, 1998). So these values are this method's, and aren't known to be a real contact's.", "properties": {}}, "known_limit": "Where our DFT code holds a lanthanide's 4f shell in the core, it uses pslibrary's PAW files with an added f projector. That projector was set by agreement with VASP, so a repeat in VASP isn't wholly independent.", "notes": ["with one cell, the barrier is that of the arrangement found, and another search could give a different one", "the 4f electrons of Tm are held in the core, as for a trivalent atom", "every interface is clean and at 0 K; the search lets the outer 3 to 4 Å of each crystal mix, which for a reactive metal can take up most or all of the contact, as that may be only 11 Å thick", "the search is short and can miss the lowest arrangement, and the barriers have no image lowering or band bending", "the k-mesh is shifted to leave out the zone's centre, so states at a band's very edge aren't sampled; a negative barrier means that the Fermi level lies in the band, and its size is rough", "VASP supplied the band edges' small steps from the k-mesh to the true extrema, and the spin–orbit shift", "the learned potential was given Y in place of Tm", "each face has one terminating atom for each of its outer atoms, and the search favoured arrangements that keep that layer on it under the contact"], "caution": "Some of these results are doubtful; see the notes after them.", "electron_barrier_eV": 4.06, "hole_barrier_eV": 1.24, "hse06_band_gap_eV": 5.3, "interface_energy_J_per_m2": 0.3, "interface_energy_with_no_reservoir_J_per_m2": 0.3, "values_are": "means over the cells", "cells_without_a_result": 0, "barrier_standard_error_eV": 0.14, "barrier_standard_error_is": "from the 0.14 eV by which such a contact's cells usually scatter", "chemical_potentials_against_the_elements_eV": {"C": 0.0, "Tm": 0.0}, "cells": [{"contact_face": "(10-11)", "contact_strains_percent": [6.3, -6.2], "area_angstrom2": 44.8, "formula": "C160H20Tm20", "electron_barrier_eV": 4.06, "hole_barrier_eV": 1.24, "interface_energy_J_per_m2": 0.3, "k_mesh": [4, 4, 1], "largest_force_eV_per_angstrom": 0.309, "relaxation_settled": true, "thickest_mixed_layer_angstrom": 0.0, "contact_atoms": 20, "contact_atoms_over_3.6_angstrom_from_the_semiconductors": 20, "structure_from_the_learned_potential": {"lattice_angstrom": [[-5.035, 3.561, 0.0], [-2.518, -7.121, 0.0], [-0.707, 2.822, 37.428]], "species": ["Tm", "Tm", "Tm", "Tm", "Tm", "Tm", "H", "H", "H", "H", "H", "H", "H", "H", "H", "H", "C", "C", "C", "C", "C", "C", "C", "C", "C", "C", "C", "C", "C", "C", "C", "C", "C", "C", "C", "C", "C", "C", "C", "C", "C", "C", "C", "C", "C", "C", "C", "C", "C", "C", "C", "C", "C", "C", "C", "C", "C", "C", "C", "C", "C", "C", "C", "C", "C", "C", "C", "C", "C", "C", "C", "C", "C", "C", "C", "C", "C", "C", "C", "C", "C", "C", "C", "C", "C", "C", "C", "C", "C", "C", "C", "C", "C", "C", "C", "C", "C", "C", "C", "C", "C", "C", "C", "C", "C", "C", "C", "C", "C", "C", "C", "C", "C", "C", "C", "C", "C", "C", "C", "C", "C", "C", "C", "C", "C", "C", "C", "C", "C", "C", "C", "C", "C", "C", "C", "C", "C", "C", "C", "C", "C", "C", "C", "C", "C", "C", "C", "C", "C", "C", "C", "C", "C", "C", "C", "C", "C", "C", "C", "C", "C", "C", "C", "C", "C", "C", "C", "C", "C", "C", "C", "C", "C", "C", "C", "C", "H", "H", "H", "H", "H", "H", "H", "H", "H", "H", "Tm", "Tm", "Tm", "Tm", "Tm", "Tm", "Tm", "Tm", "Tm", "Tm", "Tm", "Tm", "Tm", "Tm"], "cartesian_positions_angstrom": [[-2.489, 0.808, -15.569], [-3.753, -2.754, -15.567], [-5.02, -0.411, -13.494], [-6.282, -3.98, -13.489], [-1.892, -1.356, -12.834], [-3.154, -4.917, -12.833], [-6.286, -2.348, -10.335], [-3.768, 1.213, -10.335], [-3.795, -2.352, -10.334], [-1.233, -2.373, -10.33], [-2.499, -3.866, -10.337], [-5.034, -0.314, -10.324], [-2.535, -0.294, -10.33], [-5.015, 3.247, -10.332], [-5.038, -3.874, -10.332], [-3.788, -5.94, -10.328], [-3.772, 1.797, -9.408], [-6.289, -1.762, -9.405], [-2.513, -4.474, -9.411], [-3.778, -1.762, -9.406], [-1.252, -1.756, -9.41], [-3.774, -5.32, -9.41], [-5.034, -0.91, -9.401], [-2.518, -0.911, -9.409], [-5.035, -4.472, -9.408], [-5.025, 2.652, -9.405], [-3.771, 0.887, -8.176], [-2.513, 0.006, -8.18], [-5.031, 0.005, -8.176], [-1.253, 0.886, -8.179], [-5.031, -3.558, -8.176], [-2.513, -7.119, -8.18], [-6.291, -2.675, -8.176], [-3.771, -2.674, -8.18], [-1.255, -2.672, -8.179], [-2.512, -3.557, -8.182], [-6.291, -1.782, -6.916], [-5.033, -4.45, -6.916], [-5.031, 2.67, -6.919], [-5.032, -0.89, -6.917], [-3.772, -1.781, -6.919], [-2.515, -0.888, -6.92], [-1.258, -1.779, -6.918], [-3.775, -5.342, -6.918], [-3.772, 1.778, -6.916], [-2.515, -4.45, -6.92], [-2.516, 0.002, -5.662], [-7.549, -3.562, -5.66], [-5.036, -3.563, -5.658], [-1.258, -2.669, -5.661], [-1.255, 0.889, -5.66], [-6.291, -2.67, -5.659], [-5.035, 0.0, -5.661], [-3.779, -2.671, -5.662], [-3.776, 0.891, -5.658], [-2.518, -3.56, -5.661], [-5.034, 2.669, -4.405], [-5.032, -0.888, -4.404], [-1.259, -1.779, -4.403], [-5.037, -4.452, -4.403], [-2.516, -0.888, -4.406], [-2.518, -4.452, -4.405], [-3.775, -1.778, -4.406], [-3.778, -5.34, -4.404], [-6.29, -1.777, -4.404], [-3.776, 1.78, -4.402], [-2.518, 0.0, -3.147], [-3.777, -2.67, -3.147], [-5.036, -3.561, -3.147], [-3.777, 0.89, -3.147], [0.0, 0.0, -3.147], [-1.259, -2.67, -3.147], [-2.518, -3.561, -3.147], [-1.259, 0.89, -3.147], [-5.036, 0.0, -3.147], [-6.294, -2.67, -3.147], [-3.777, -5.341, -1.888], [-2.518, -0.89, -1.888], [-3.777, -1.78, -1.888], [-5.036, -4.451, -1.888], [-6.294, -1.78, -1.888], [-5.036, 2.67, -1.888], [-1.259, -1.78, -1.888], [-2.518, -4.451, -1.888], [-3.777, 1.78, -1.888], [-5.036, -0.89, -1.888], [-2.518, -3.561, -0.629], [-1.259, 0.89, -0.629], [-2.518, 0.0, -0.629], [-3.777, -2.67, -0.629], [-5.036, 0.0, -0.629], [-6.294, -2.67, -0.629], [0.0, 0.0, -0.629], [-1.259, -2.67, -0.629], [-5.036, -3.561, -0.629], [-3.777, 0.89, -0.629], [-1.259, -1.78, 0.629], [-2.518, -4.451, 0.629], [-3.777, -5.341, 0.629], [-2.518, -0.89, 0.629], [-3.777, 1.78, 0.629], [-5.036, -0.89, 0.629], [-6.294, -1.78, 0.629], [-5.036, 2.67, 0.629], [-3.777, -1.78, 0.629], [-5.036, -4.451, 0.629], [0.0, 0.0, 1.888], [-1.259, -2.67, 1.888], [-2.518, -3.561, 1.888], [-1.259, 0.89, 1.888], [-5.036, -3.561, 1.888], [-3.777, 0.89, 1.888], [-5.036, 0.0, 1.888], [-6.294, -2.67, 1.888], [-2.518, 0.0, 1.888], [-3.777, -2.67, 1.888], [-6.294, -1.78, 3.147], [-5.036, 2.67, 3.147], [-1.259, -1.78, 3.147], [-2.518, -4.451, 3.147], [-3.777, -1.78, 3.147], [-5.036, -4.451, 3.147], [-3.777, 1.78, 3.147], [-5.036, -0.89, 3.147], [-3.777, -5.341, 3.147], [-2.518, -0.89, 3.147], [-6.296, -2.669, 4.408], [-3.776, 0.888, 4.405], [-3.777, -2.671, 4.405], [-2.515, -0.001, 4.405], [-1.257, 0.89, 4.404], [-2.518, -7.122, 4.406], [-2.518, -3.561, 4.406], [-5.037, -3.561, 4.407], [-1.26, -2.67, 4.404], [-5.037, 0.001, 4.406], [-5.035, -4.451, 5.665], [-2.516, -0.891, 5.663], [-3.779, -1.78, 5.663], [-3.779, 1.782, 5.662], [-5.04, 2.67, 5.662], [-3.777, -5.341, 5.659], [-6.296, -1.78, 5.665], [-5.039, -0.891, 5.662], [-2.519, -4.452, 5.66], [-1.26, -1.784, 5.661], [-2.517, 0.002, 6.918], [-3.778, 0.891, 6.92], [-2.52, -7.122, 6.917], [-5.038, -3.557, 6.918], [-1.259, 0.891, 6.915], [-2.52, -3.56, 6.915], [-5.038, 0.001, 6.916], [-6.298, -2.673, 6.916], [-1.261, -2.672, 6.916], [-3.778, -2.67, 6.921], [-2.521, -4.455, 8.17], [-6.299, -1.774, 8.172], [-3.776, 1.786, 8.177], [-5.036, -4.452, 8.174], [-5.038, -0.895, 8.176], [-5.037, 2.666, 8.176], [-3.78, -5.333, 8.171], [-1.26, -1.776, 8.175], [-2.52, -0.893, 8.175], [-3.778, -1.774, 8.177], [-2.523, -3.543, 9.395], [-5.036, -3.538, 9.4], [-6.296, -2.692, 9.399], [-1.266, 0.877, 9.397], [-3.777, 0.873, 9.403], [-2.526, -7.095, 9.397], [-3.775, -2.69, 9.401], [-1.265, -2.696, 9.399], [-5.036, 0.024, 9.402], [-2.521, 0.024, 9.397], [-6.281, -2.071, 10.314], [-5.051, 2.964, 10.314], [-2.537, -4.141, 10.32], [-5.039, -4.145, 10.319], [-2.525, -0.574, 10.319], [-5.022, -0.596, 10.319], [-1.28, -2.077, 10.317], [-3.768, 1.462, 10.33], [-3.788, -5.64, 10.316], [-3.763, -2.092, 10.319], [-5.782, 0.429, 12.888], [-7.038, -3.135, 12.888], [-2.646, -0.511, 13.518], [-3.906, -4.069, 13.535], [-3.917, 1.824, 15.612], [-5.179, -1.732, 15.613], [-2.062, -2.677, 16.193], [-3.322, -6.244, 16.192], [-4.49, -3.924, 18.449], [-3.232, -0.364, 18.451], [-6.408, -1.297, 19.028], [-5.149, 2.262, 19.028], [-3.796, -6.102, 21.284], [-2.538, -2.54, 21.286]]}, "structure_relaxed_in_r2scan": {"lattice_angstrom": [[-5.035, 3.561, 0.0], [-2.518, -7.121, 0.0], [-0.712, 2.918, 37.221]], "species": ["Tm", "Tm", "Tm", "Tm", "Tm", "Tm", "H", "H", "H", "H", "H", "H", "H", "H", "H", "H", "C", "C", "C", "C", "C", "C", "C", "C", "C", "C", "C", "C", "C", "C", "C", "C", "C", "C", "C", "C", "C", "C", "C", "C", "C", "C", "C", "C", "C", "C", "C", "C", "C", "C", "C", "C", "C", "C", "C", "C", "C", "C", "C", "C", "C", "C", "C", "C", "C", "C", "C", "C", "C", "C", "C", "C", "C", "C", "C", "C", "C", "C", "C", "C", "C", "C", "C", "C", "C", "C", "C", "C", "C", "C", "C", "C", "C", "C", "C", "C", "C", "C", "C", "C", "C", "C", "C", "C", "C", "C", "C", "C", "C", "C", "C", "C", "C", "C", "C", "C", "C", "C", "C", "C", "C", "C", "C", "C", "C", "C", "C", "C", "C", "C", "C", "C", "C", "C", "C", "C", "C", "C", "C", "C", "C", "C", "C", "C", "C", "C", "C", "C", "C", "C", "C", "C", "C", "C", "C", "C", "C", "C", "C", "C", "C", "C", "C", "C", "C", "C", "C", "C", "C", "C", "C", "C", "C", "C", "C", "C", "H", "H", "H", "H", "H", "H", "H", "H", "H", "H", "Tm", "Tm", "Tm", "Tm", "Tm", "Tm", "Tm", "Tm", "Tm", "Tm", "Tm", "Tm", "Tm", "Tm"], "cartesian_positions_angstrom": [[-2.491, 0.789, -15.546], [-3.76, -2.752, -15.547], [-5.019, -0.43, -13.682], [-6.286, -3.986, -13.711], [-1.866, -1.34, -12.979], [-3.138, -4.898, -12.978], [-6.294, -2.352, -10.34], [-3.782, 1.212, -10.339], [-3.788, -2.352, -10.333], [-1.242, -2.364, -10.33], [-2.497, -3.866, -10.327], [-5.048, -0.318, -10.339], [-2.532, -0.304, -10.33], [-5.03, 3.24, -10.34], [-5.041, -3.871, -10.335], [-3.781, -5.921, -10.328], [-3.777, 1.796, -9.414], [-6.294, -1.768, -9.413], [-2.516, -4.473, -9.408], [-3.782, -1.759, -9.411], [-1.256, -1.759, -9.409], [-3.78, -5.316, -9.407], [-5.042, -0.906, -9.413], [-2.518, -0.91, -9.409], [-5.041, -4.464, -9.411], [-5.032, 2.654, -9.413], [-3.779, 0.889, -8.182], [-2.52, 0.006, -8.182], [-5.038, 0.006, -8.185], [-1.262, 0.889, -8.181], [-5.036, -3.554, -8.181], [-2.522, -7.117, -8.183], [-6.297, -2.674, -8.18], [-3.778, -2.67, -8.18], [-1.263, -2.675, -8.182], [-2.522, -3.556, -8.181], [-6.294, -1.781, -6.92], [-5.039, -4.448, -6.921], [-5.039, 2.676, -6.92], [-5.037, -0.885, -6.923], [-3.776, -1.779, -6.918], [-2.517, -0.886, -6.921], [-1.259, -1.779, -6.922], [-3.778, -5.339, -6.92], [-3.781, 1.781, -6.921], [-2.518, -4.45, -6.918], [-2.52, 0.0, -5.661], [-7.556, -3.56, -5.661], [-5.036, -3.562, -5.661], [-1.257, -2.671, -5.666], [-1.262, 0.891, -5.663], [-6.296, -2.671, -5.663], [-5.034, 0.0, -5.663], [-3.775, -2.673, -5.661], [-3.778, 0.891, -5.664], [-2.514, -3.562, -5.658], [-5.037, 2.671, -4.404], [-5.038, -0.889, -4.406], [-1.26, -1.781, -4.408], [-5.039, -4.452, -4.404], [-2.518, -0.89, -4.405], [-2.519, -4.454, -4.402], [-3.777, -1.78, -4.404], [-3.779, -5.34, -4.405], [-6.296, -1.781, -4.406], [-3.779, 1.78, -4.406], [-2.518, 0.0, -3.147], [-3.777, -2.67, -3.147], [-5.036, -3.561, -3.147], [-3.777, 0.89, -3.147], [0.0, 0.0, -3.147], [-1.259, -2.67, -3.147], [-2.518, -3.561, -3.147], [-1.259, 0.89, -3.147], [-5.036, 0.0, -3.147], [-6.294, -2.67, -3.147], [-3.777, -5.341, -1.888], [-2.518, -0.89, -1.888], [-3.777, -1.78, -1.888], [-5.036, -4.451, -1.888], [-6.294, -1.78, -1.888], [-5.036, 2.67, -1.888], [-1.259, -1.78, -1.888], [-2.518, -4.451, -1.888], [-3.777, 1.78, -1.888], [-5.036, -0.89, -1.888], [-2.518, -3.561, -0.629], [-1.259, 0.89, -0.629], [-2.518, 0.0, -0.629], [-3.777, -2.67, -0.629], [-5.036, 0.0, -0.629], [-6.294, -2.67, -0.629], [0.0, 0.0, -0.629], [-1.259, -2.67, -0.629], [-5.036, -3.561, -0.629], [-3.777, 0.89, -0.629], [-1.259, -1.78, 0.629], [-2.518, -4.451, 0.629], [-3.777, -5.341, 0.629], [-2.518, -0.89, 0.629], [-3.777, 1.78, 0.629], [-5.036, -0.89, 0.629], [-6.294, -1.78, 0.629], [-5.036, 2.67, 0.629], [-3.777, -1.78, 0.629], [-5.036, -4.451, 0.629], [0.0, 0.0, 1.888], [-1.259, -2.67, 1.888], [-2.518, -3.561, 1.888], [-1.259, 0.89, 1.888], [-5.036, -3.561, 1.888], [-3.777, 0.89, 1.888], [-5.036, 0.0, 1.888], [-6.294, -2.67, 1.888], [-2.518, 0.0, 1.888], [-3.777, -2.67, 1.888], [-6.294, -1.78, 3.147], [-5.036, 2.67, 3.147], [-1.259, -1.78, 3.147], [-2.518, -4.451, 3.147], [-3.777, -1.78, 3.147], [-5.036, -4.451, 3.147], [-3.777, 1.78, 3.147], [-5.036, -0.89, 3.147], [-3.777, -5.341, 3.147], [-2.518, -0.89, 3.147], [-6.298, -2.673, 4.405], [-3.78, 0.888, 4.405], [-3.782, -2.671, 4.407], [-2.52, -0.001, 4.407], [-1.263, 0.89, 4.405], [-2.523, -7.121, 4.405], [-2.524, -3.564, 4.407], [-5.04, -3.563, 4.407], [-1.265, -2.673, 4.406], [-5.04, 0.0, 4.405], [-5.04, -4.45, 5.666], [-2.522, -0.893, 5.664], [-3.783, -1.779, 5.666], [-3.78, 1.78, 5.664], [-5.041, 2.668, 5.662], [-3.784, -5.342, 5.662], [-6.301, -1.783, 5.664], [-5.044, -0.89, 5.664], [-2.524, -4.453, 5.666], [-1.264, -1.783, 5.664], [-2.524, -0.002, 6.922], [-3.782, 0.892, 6.924], [-2.525, -7.123, 6.92], [-5.047, -3.561, 6.923], [-1.265, 0.892, 6.921], [-2.526, -3.563, 6.922], [-5.04, 0.0, 6.923], [-6.304, -2.67, 6.923], [-1.266, -2.672, 6.924], [-3.786, -2.672, 6.922], [-2.529, -4.456, 8.182], [-6.303, -1.777, 8.183], [-3.786, 1.786, 8.184], [-5.045, -4.453, 8.182], [-5.045, -0.894, 8.184], [-5.046, 2.668, 8.185], [-3.789, -5.338, 8.182], [-1.268, -1.777, 8.185], [-2.528, -0.895, 8.183], [-3.788, -1.778, 8.182], [-2.53, -3.543, 9.409], [-5.049, -3.544, 9.414], [-6.306, -2.689, 9.415], [-1.269, 0.874, 9.411], [-3.784, 0.869, 9.412], [-2.529, -7.1, 9.413], [-3.79, -2.695, 9.408], [-1.268, -2.693, 9.413], [-5.042, 0.021, 9.413], [-2.525, 0.02, 9.412], [-6.309, -2.088, 10.337], [-5.056, 2.974, 10.332], [-2.541, -4.127, 10.338], [-5.043, -4.131, 10.34], [-2.529, -0.561, 10.341], [-5.03, -0.584, 10.333], [-1.276, -2.087, 10.332], [-3.779, 1.458, 10.334], [-3.793, -5.661, 10.337], [-3.784, -2.114, 10.334], [-5.79, 0.372, 13.047], [-7.04, -3.194, 13.046], [-2.646, -0.547, 13.778], [-3.897, -4.109, 13.793], [-3.923, 1.784, 15.628], [-5.191, -1.763, 15.628], [-1.998, -2.7, 16.277], [-3.252, -6.275, 16.275], [-4.514, -3.907, 18.318], [-3.256, -0.345, 18.323], [-6.401, -1.27, 18.996], [-5.141, 2.289, 18.984], [-3.876, -6.043, 21.031], [-2.624, -2.459, 21.035]]}}], "notes_on_the_results": {"notes": ["the learned potential has this contact's own cell up to 4% from r²SCAN's, so its choice of cells, and the strain energy that the interface energy rests on, are less sure"]}, "run_times": ["structure search with the learned potential PET-MAD (200 atoms): 1,183 s on 16 vCPUs (AMD EPYC).", "r²SCAN relaxation in our DFT code (200 atoms): 150 s on 16 vCPUs (AMD EPYC).", "r²SCAN single point in our DFT code (200 atoms): 563 s on 16 vCPUs (AMD EPYC)."]}